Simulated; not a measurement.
{"formula": "KSr4(BO3)3", "space_group": "Ama2", "property": "Seebeck coefficient against doping and temperature", "of": {"carriers": "electrons"}, "method": {"name": "Boltzmann equation at a constant relaxation time, on r²SCAN's bands with spin–orbit coupling", "program": "The DFT code and BoltzTraP2 26.3.1", "known_error": "In our only tests with gaps over 1 eV in r²SCAN, on three oxides and TiCoSb, whose gaps reach 2.2 eV, it fell short of all 14 measured coefficients, typically by a third. Our checks add no k-points between the lines that a note describes, so a value can occasionally be off by several times what they show, above all where many bands cross near an edge, as in a supercell."}, "notes": ["Each mass is that of one parabolic band with as many electrons and the same conductivity or Seebeck coefficient.", "The values without an axis are for grains of all orientations side by side.", "While one sign of carrier conducts, the coefficient depends on how the relaxation time changes with energy, and not on its length. The second set of values has scattering in proportion to the density of states, which in doped crystals missed measurements by more, nearly always falling short, and sometimes had the wrong sign.", "The highest power factor is sought among the dopings of 10¹⁷ to 10²¹ per cm³ that give the coefficient the carriers' own sign, and leave the Fermi level within 0.5 eV of the gap.", "Doping only moves the Fermi level in the static crystal's bands, which is crude at 10²¹ per cm³. Phonon drag and polarons are left out, and whether the crystal can be so doped or so heated isn't calculated.", "The remaining notes are on the crystal's structure and ground state.", "The gap in r²SCAN is typically 20 to 30% too narrow, by our tests."], "values": {"net_doping_per_cm3": [1e+18, 1e+19, 1e+20, 1e+21], "seebeck_coefficient_microvolt_per_K": {"300 K": [-407, -216, -70, null], "600 K": [-497, -301, -127, null], "900 K": [-550, -354, -169, null]}, "seebeck_coefficient_with_scattering_by_density_of_states_microvolt_per_K": {"300 K": [-362, -175, -45, null], "600 K": [-449, -255, -88, null], "900 K": [-500, -304, -124, null]}, "seebeck_coefficient_by_axis_microvolt_per_K": {"a": {"300 K": [null, null, -71, null], "600 K": [-498, -302, -128, null], "900 K": [-552, -355, -171, null]}, "b": {"300 K": [-407, -216, -70, null], "600 K": [-497, -302, -127, null], "900 K": [-551, -354, -170, null]}, "c": {"300 K": [-406, -215, -69, null], "600 K": [-496, -300, -125, null], "900 K": [-548, -351, -166, null]}}, "conductivity_over_relaxation_time_1e18_per_ohm_m_s": {"300 K": [0.055, 0.54, 5.2, null], "600 K": [0.053, 0.53, 5.1, null], "900 K": [0.051, 0.51, 4.9, null]}, "conductivity_over_relaxation_time_by_axis_1e18_per_ohm_m_s": {"a": {"300 K": [null, null, 5.4, null], "600 K": [0.054, 0.54, 5.3, null], "900 K": [0.053, 0.53, 5.1, null]}, "b": {"300 K": [0.06, 0.6, 5.7, null], "600 K": [0.058, 0.58, 5.6, null], "900 K": [0.056, 0.56, 5.4, null]}, "c": {"300 K": [0.047, 0.47, 4.5, null], "600 K": [0.046, 0.46, 4.4, null], "900 K": [0.044, 0.44, 4.2, null]}}, "fermi_level_above_the_conduction_band_bottom_eV": {"300 K": [-0.06, 0.01, 0.15, null], "600 K": [-0.17, -0.04, 0.13, null], "900 K": [-0.3, -0.12, 0.1, null]}, "conductivity_mass_in_electron_masses": {"300 K": [0.52, 0.52, 0.54, null], "600 K": [0.53, 0.54, 0.56, null], "900 K": [0.55, 0.55, 0.57, null]}, "seebeck_mass_in_electron_masses": {"300 K": [0.51, 0.51, 0.52, null], "600 K": [0.51, 0.51, 0.52, null], "900 K": [0.52, 0.52, 0.52, null]}, "highest_power_factor_over_relaxation_time_1e10_W_per_m_K2_s": {"300 K": 3.0, "600 K": 8.2, "900 K": 14}, "doping_at_that_power_factor_per_cm3": {"300 K": 3e+19, "600 K": 9e+19, "900 K": 2e+20}, "seebeck_coefficient_at_that_power_factor_microvolt_per_K": {"300 K": -134, "600 K": -134, "900 K": -140}, "gap_of_these_bands_eV": 4.97}, "structure": {"cell": {"a": 11.033, "b": 11.971, "c": 6.89}, "sites": [["K", "4b", 0.25, 0.0832, 0.0024], ["Sr", "4a", 0, 0, 0.4566], ["Sr", "4b", 0.25, 0.3544, 0.2362], ["Sr", "8c", 0.0298, 0.2851, 0.6031], ["B", "4a", 0, 0, 0.8867], ["B", "4b", 0.25, 0.1246, 0.43], ["B", "4b", 0.25, 0.3296, 0.8153], ["O", "4a", 0, 0, 0.0858], ["O", "4b", 0.25, 0.0454, 0.5723], ["O", "4b", 0.25, 0.3541, 0.6206], ["O", "8c", 0.0257, 0.4022, 0.2865], ["O", "8c", 0.1419, 0.1659, 0.3501], ["O", "8c", 0.1419, 0.3132, 0.916]], "relaxed_in": "r²SCAN", "starting_structure": "a measured one from the Crystallography Open Database"}, "ground_state": {"method": "r²SCAN", "program": "dft", "energy_above_hull_meV_per_atom": 0, "magnetic_order": "none"}, "notes_on_the_results": {"notes": ["The bands have a gap of 4.97 eV, against a gap of 4.97 eV without spin–orbit coupling.", "Within 0.3 eV of their bottom, the conduction bands have minima at Γ (one valley).", "The sums count the calculated bands' states within 1.2 eV of the band edges, with BoltzTraP2's limit on the Fermi function's argument (fd._FD_XMAX) set to 60. For the second set, our script finds the mean squared velocity at each energy in bins of 0.005 meV, on up to eight randomly shifted k-meshes.", "BoltzTraP2 interpolated the bands from 167 k-points that symmetry leaves distinct, and misses further points near the edges by about 1 meV. The crystal's lattice planes lie up to 11.0 Å apart, so each k-point near a band edge was put on a line of 12 across the zone, at right angles to those planes. As a check, the sums were repeated with lines of half as many, and with a Fourier series that is smoother from one line to the next, each time with other random shifts. That changes the given tables of Seebeck coefficients and conductivities by 5% or less, with a coefficient's size taken as at least 86 μV/K and at most 500. Any that it changes by over 5%, or doesn't give, is null, as is an axis's coefficient wherever its conductivity is. So is any mass or power factor that rests on one, or itself changes by over 10%, or whose best doping isn't settled.", "A Seebeck coefficient is also null where the Fermi level would lie over 0.5 eV beyond the gap, which wasn't calculated."]}, "run_times": {"this_property": ["r²SCAN+SOC single point with band energies, 3 runs (34 atoms, 24 k-points): from 41 s (bands at 9 k-points) to 74 s (bands at 26 k-points) on 16 vCPUs, summing to 3.0 min.", "r²SCAN+SOC single point with band energies (34 atoms, 24 k-points, bands at 111 k-points): 4.2 min on 16 vCPUs (Intel Xeon).", "BoltzTraP2, band interpolation and Boltzmann transport, 3 runs (34 atoms, 42 bands): from 36 s to 40 s (both of those: 167 irreducible k-points) on 4 vCPUs (AMD EPYC), summing to 1.9 min.", "BoltzTraP2, band interpolation and search for valleys (34 atoms, 42 bands, 62 irreducible k-points): 2 s on 4 vCPUs (Intel Xeon).", "Together these used 2.0 vCPU-hours."]}}